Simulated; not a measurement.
{"series": "Quadrupole couplings: perfect cells of amorphous In–Ga oxides", "what_changes": "Ga's share of the cations, and the rate of cooling where the members' names differ in it", "about": "These values are gathered from the members' own records, and the series may have further members that aren't given here. A pair of members is compared in the methods that have both. The methods disagree on it if two put it in opposite orders, each by more than any stated margin, and it's otherwise too close to tell if one is within that margin. Signs are counted likewise. A percentage is null where the mean size is within the margin. Agreement between methods doesn't show that they're right.", "quantities": [{"quantity": "the mean over a film of the mean size of ¹¹⁵In's C_Q over a cell's atoms, in MHz", "methods_and_checks": ["Plane-wave PAW DFT in VASP 6.6.1, with the potentials In_d, Ga_d_GW, Zn, O and H, at 450 eV, in a periodic amorphous cell of about 72 metal atoms, made self-consistent at the one k-point (¼, ¼, ¼). Each run begins with a rough one in PBEsol, which in a charged cell gives a BRMIX warning, as it starts from neutral atoms. Every run is a single point at a structure that r²SCAN relaxed in our DFT code, in a cell that a learned potential had quenched. r²SCAN and LAK are meta-GGAs, and HSE06 is a screened hybrid. A quadrupole coupling, as NMR sees it, is C_Q = eQV_zz/h, where V_zz is the largest principal value in size of the electric field gradient at the nucleus, with the atoms at rest and no spin. η is that tensor's asymmetry, from 0 to 1, and near 1 the sign of C_Q means little. Q is 2.85783 for ²H, −25.58 for ¹⁷O, 772 for ¹¹⁵In, 107 for ⁷¹Ga and 122 for ⁶⁷Zn, in mb (Pyykkö, Mol. Phys. 116, 1328, 2018), the last good to 8%. The cores are frozen, so their polarisation is left out. Semicore r²SCAN frees the s and p shells under the metals' d shells, with their _sv_GW potentials at 520 eV. In, Ga and Zn count as bonded to O within 2.65, 2.35 and 2.5 Å, and to H within 2.45, 2.2 and 2.25, and H to O within 1.3. Against PySCF's r²SCAN with all electrons in 11 small molecules, the gradients at In, Ga and Zn were on average 10 to 12% too small with the usual potentials, and 2 to 4% with semicore ones, which free the next s and p shells. With either they were about 4% too small at O, and 3% too large at H. In four cells of amorphous InGaZnO₄, semicore potentials raised In's by 10%, Ga's by 9% and Zn's by 4%. No value here is corrected for that. In five defects' cells with the usual potentials, a cutoff of 600 eV or four k-points moved an element's in r²SCAN by under 1% on average. No larger cell was tried, and no second code has repeated a film. Against seven measured couplings of Zn, Ga and O in crystalline oxides and hydroxides, r²SCAN's median miss was 20%, which misses our bar of 15%, LAK's 20% and HSE06's 18%. r²SCAN's were 20 to 26% too small at three Ga, 43% at the one Zn, and up to 17% too large at three O. With semicore potentials, which we tried afterwards, its median miss was 18%. We found none at In or H, or in a film. The methods share their atoms, so they can agree on a difference that is only the sample's scatter."], "members": [{"member": "In:Ga:Zn = 1:0:0, cooled at 30 K/ps", "note": "Over 7 values, with a standard error of about 2.", "r²SCAN": 196.0, "LAK": 195.0, "HSE06": 207.0, "semicore r²SCAN": 212.0}, {"member": "In:Ga:Zn = 3:1:0, cooled at 10 K/ps", "note": "Over 8 values, with a standard error of about 4.", "r²SCAN": 204.0, "LAK": 202.0, "HSE06": 214.0, "semicore r²SCAN": 221.0}, {"member": "In:Ga:Zn = 2:1:0, cooled at 10 K/ps", "note": "Over 8 values, with a standard error of about 4.", "r²SCAN": 203.0, "LAK": 202.0, "HSE06": 214.0, "semicore r²SCAN": 220.0}, {"member": "In:Ga:Zn = 1:1:0, cooled at 10 K/ps", "note": "Over 8 values, with a standard error of about 4.", "r²SCAN": 215.0, "LAK": 213.0, "HSE06": 226.0, "semicore r²SCAN": 233.0}, {"member": "In:Ga:Zn = 1:2:0, cooled at 10 K/ps", "note": "Over 8 values, with a standard error of about 4.", "r²SCAN": 220.0, "LAK": 218.0, "HSE06": 231.0, "semicore r²SCAN": 238.0}, {"member": "In:Ga:Zn = 1:5:0, cooled at 10 K/ps", "note": "Over 8 values, with a standard error of about 8.", "r²SCAN": 218.0, "LAK": 216.0, "HSE06": 229.0, "semicore r²SCAN": 236.0}], "agreement": {"margin": 11.0, "all methods": {"on_each_member's_sign": {"agree": 6, "disagree": 0}, "on_each_pair's_order": {"agree": 7, "disagree": 0, "too_close_to_tell": 8}}, "LAK against r²SCAN": {"on_each_member's_sign": {"agree": 6, "disagree": 0}, "on_each_pair's_order": {"agree": 7, "disagree": 0, "too_close_to_tell": 8}, "mean_difference": -1.67, "mean_absolute_difference_as_percent_of_the_mean_size": 0.8, "mean_absolute_difference_in_changes_between_members_as_percent_of_their_mean_size": 4.5}, "HSE06 against r²SCAN": {"on_each_member's_sign": {"agree": 6, "disagree": 0}, "on_each_pair's_order": {"agree": 8, "disagree": 0, "too_close_to_tell": 7}, "mean_difference": 10.8, "mean_absolute_difference_as_percent_of_the_mean_size": 5.2, "mean_absolute_difference_in_changes_between_members_as_percent_of_their_mean_size": 2.8}, "semicore r²SCAN against r²SCAN": {"on_each_member's_sign": {"agree": 6, "disagree": 0}, "on_each_pair's_order": {"agree": 8, "disagree": 0, "too_close_to_tell": 7}, "mean_difference": 17.3, "mean_absolute_difference_as_percent_of_the_mean_size": 8.3, "mean_absolute_difference_in_changes_between_members_as_percent_of_their_mean_size": 8.0}}}, {"quantity": "the mean over a film of the mean size of ¹⁷O's C_Q over a cell's atoms, in MHz", "methods_and_checks": ["Plane-wave PAW DFT in VASP 6.6.1, with the potentials In_d, Ga_d_GW, Zn, O and H, at 450 eV, in a periodic amorphous cell of about 72 metal atoms, made self-consistent at the one k-point (¼, ¼, ¼). Each run begins with a rough one in PBEsol, which in a charged cell gives a BRMIX warning, as it starts from neutral atoms. Every run is a single point at a structure that r²SCAN relaxed in our DFT code, in a cell that a learned potential had quenched. r²SCAN and LAK are meta-GGAs, and HSE06 is a screened hybrid. A quadrupole coupling, as NMR sees it, is C_Q = eQV_zz/h, where V_zz is the largest principal value in size of the electric field gradient at the nucleus, with the atoms at rest and no spin. η is that tensor's asymmetry, from 0 to 1, and near 1 the sign of C_Q means little. Q is 2.85783 for ²H, −25.58 for ¹⁷O, 772 for ¹¹⁵In, 107 for ⁷¹Ga and 122 for ⁶⁷Zn, in mb (Pyykkö, Mol. Phys. 116, 1328, 2018), the last good to 8%. The cores are frozen, so their polarisation is left out. Semicore r²SCAN frees the s and p shells under the metals' d shells, with their _sv_GW potentials at 520 eV. In, Ga and Zn count as bonded to O within 2.65, 2.35 and 2.5 Å, and to H within 2.45, 2.2 and 2.25, and H to O within 1.3. Against PySCF's r²SCAN with all electrons in 11 small molecules, the gradients at In, Ga and Zn were on average 10 to 12% too small with the usual potentials, and 2 to 4% with semicore ones, which free the next s and p shells. With either they were about 4% too small at O, and 3% too large at H. In four cells of amorphous InGaZnO₄, semicore potentials raised In's by 10%, Ga's by 9% and Zn's by 4%. No value here is corrected for that. In five defects' cells with the usual potentials, a cutoff of 600 eV or four k-points moved an element's in r²SCAN by under 1% on average. No larger cell was tried, and no second code has repeated a film. Against seven measured couplings of Zn, Ga and O in crystalline oxides and hydroxides, r²SCAN's median miss was 20%, which misses our bar of 15%, LAK's 20% and HSE06's 18%. r²SCAN's were 20 to 26% too small at three Ga, 43% at the one Zn, and up to 17% too large at three O. With semicore potentials, which we tried afterwards, its median miss was 18%. We found none at In or H, or in a film. The methods share their atoms, so they can agree on a difference that is only the sample's scatter."], "members": [{"member": "In:Ga:Zn = 1:0:0, cooled at 30 K/ps", "note": "Over 7 values, with a standard error of about 0.05.", "r²SCAN": 3.08, "LAK": 2.85, "HSE06": 3.26, "semicore r²SCAN": 3.07}, {"member": "In:Ga:Zn = 3:1:0, cooled at 10 K/ps", "note": "Over 8 values, with a standard error of about 0.06.", "r²SCAN": 3.46, "LAK": 3.23, "HSE06": 3.62, "semicore r²SCAN": 3.46}, {"member": "In:Ga:Zn = 2:1:0, cooled at 10 K/ps", "note": "Over 8 values, with a standard error of about 0.07.", "r²SCAN": 3.56, "LAK": 3.33, "HSE06": 3.72, "semicore r²SCAN": 3.56}, {"member": "In:Ga:Zn = 1:1:0, cooled at 10 K/ps", "note": "Over 8 values, with a standard error of about 0.06.", "r²SCAN": 4.19, "LAK": 3.92, "HSE06": 4.37, "semicore r²SCAN": 4.19}, {"member": "In:Ga:Zn = 1:2:0, cooled at 10 K/ps", "note": "Over 8 values, with a standard error of about 0.06.", "r²SCAN": 4.5, "LAK": 4.22, "HSE06": 4.67, "semicore r²SCAN": 4.51}, {"member": "In:Ga:Zn = 1:5:0, cooled at 10 K/ps", "note": "Over 8 values, with a standard error of about 0.06.", "r²SCAN": 4.92, "LAK": 4.62, "HSE06": 5.1, "semicore r²SCAN": 4.94}, {"member": "In:Ga:Zn = 0:1:0, cooled at 10 K/ps", "note": "Over 8 values, with a standard error of about 0.03.", "r²SCAN": 5.13, "LAK": 4.82, "HSE06": 5.29, "semicore r²SCAN": 5.15}], "agreement": {"margin": 0.1, "all methods": {"on_each_member's_sign": {"agree": 7, "disagree": 0}, "on_each_pair's_order": {"agree": 20, "disagree": 0, "too_close_to_tell": 1}}, "LAK against r²SCAN": {"on_each_member's_sign": {"agree": 7, "disagree": 0}, "on_each_pair's_order": {"agree": 20, "disagree": 0, "too_close_to_tell": 1}, "mean_difference": -0.264, "mean_absolute_difference_as_percent_of_the_mean_size": 6.4, "mean_absolute_difference_in_changes_between_members_as_percent_of_their_mean_size": 4.3}, "HSE06 against r²SCAN": {"on_each_member's_sign": {"agree": 7, "disagree": 0}, "on_each_pair's_order": {"agree": 20, "disagree": 0, "too_close_to_tell": 1}, "mean_difference": 0.17, "mean_absolute_difference_as_percent_of_the_mean_size": 4.1, "mean_absolute_difference_in_changes_between_members_as_percent_of_their_mean_size": 1.2}, "semicore r²SCAN against r²SCAN": {"on_each_member's_sign": {"agree": 7, "disagree": 0}, "on_each_pair's_order": {"agree": 20, "disagree": 0, "too_close_to_tell": 1}, "mean_difference": 0.00571, "mean_absolute_difference_as_percent_of_the_mean_size": 0.2, "mean_absolute_difference_in_changes_between_members_as_percent_of_their_mean_size": 1.4}}}, {"quantity": "the mean over a film of the mean size of ⁷¹Ga's C_Q over a cell's atoms, in MHz", "methods_and_checks": ["Plane-wave PAW DFT in VASP 6.6.1, with the potentials In_d, Ga_d_GW, Zn, O and H, at 450 eV, in a periodic amorphous cell of about 72 metal atoms, made self-consistent at the one k-point (¼, ¼, ¼). Each run begins with a rough one in PBEsol, which in a charged cell gives a BRMIX warning, as it starts from neutral atoms. Every run is a single point at a structure that r²SCAN relaxed in our DFT code, in a cell that a learned potential had quenched. r²SCAN and LAK are meta-GGAs, and HSE06 is a screened hybrid. A quadrupole coupling, as NMR sees it, is C_Q = eQV_zz/h, where V_zz is the largest principal value in size of the electric field gradient at the nucleus, with the atoms at rest and no spin. η is that tensor's asymmetry, from 0 to 1, and near 1 the sign of C_Q means little. Q is 2.85783 for ²H, −25.58 for ¹⁷O, 772 for ¹¹⁵In, 107 for ⁷¹Ga and 122 for ⁶⁷Zn, in mb (Pyykkö, Mol. Phys. 116, 1328, 2018), the last good to 8%. The cores are frozen, so their polarisation is left out. Semicore r²SCAN frees the s and p shells under the metals' d shells, with their _sv_GW potentials at 520 eV. In, Ga and Zn count as bonded to O within 2.65, 2.35 and 2.5 Å, and to H within 2.45, 2.2 and 2.25, and H to O within 1.3. Against PySCF's r²SCAN with all electrons in 11 small molecules, the gradients at In, Ga and Zn were on average 10 to 12% too small with the usual potentials, and 2 to 4% with semicore ones, which free the next s and p shells. With either they were about 4% too small at O, and 3% too large at H. In four cells of amorphous InGaZnO₄, semicore potentials raised In's by 10%, Ga's by 9% and Zn's by 4%. No value here is corrected for that. In five defects' cells with the usual potentials, a cutoff of 600 eV or four k-points moved an element's in r²SCAN by under 1% on average. No larger cell was tried, and no second code has repeated a film. Against seven measured couplings of Zn, Ga and O in crystalline oxides and hydroxides, r²SCAN's median miss was 20%, which misses our bar of 15%, LAK's 20% and HSE06's 18%. r²SCAN's were 20 to 26% too small at three Ga, 43% at the one Zn, and up to 17% too large at three O. With semicore potentials, which we tried afterwards, its median miss was 18%. We found none at In or H, or in a film. The methods share their atoms, so they can agree on a difference that is only the sample's scatter."], "members": [{"member": "In:Ga:Zn = 3:1:0, cooled at 10 K/ps", "note": "Over 8 values, with a standard error of about 0.5.", "r²SCAN": 16.2, "LAK": 16.3, "HSE06": 16.8, "semicore r²SCAN": 17.5}, {"member": "In:Ga:Zn = 2:1:0, cooled at 10 K/ps", "note": "Over 8 values, with a standard error of about 0.5.", "r²SCAN": 17.5, "LAK": 17.7, "HSE06": 18.2, "semicore r²SCAN": 19.1}, {"member": "In:Ga:Zn = 1:1:0, cooled at 10 K/ps", "note": "Over 8 values, with a standard error of about 0.3.", "r²SCAN": 16.6, "LAK": 16.7, "HSE06": 17.2, "semicore r²SCAN": 18.0}, {"member": "In:Ga:Zn = 1:2:0, cooled at 10 K/ps", "note": "Over 8 values, with a standard error of about 0.3.", "r²SCAN": 17.0, "LAK": 17.1, "HSE06": 17.6, "semicore r²SCAN": 18.5}, {"member": "In:Ga:Zn = 1:5:0, cooled at 10 K/ps", "note": "Over 8 values, with a standard error of about 0.3.", "r²SCAN": 16.9, "LAK": 16.9, "HSE06": 17.5, "semicore r²SCAN": 18.3}, {"member": "In:Ga:Zn = 0:1:0, cooled at 10 K/ps", "note": "Over 8 values, with a standard error of about 0.2.", "r²SCAN": 16.6, "LAK": 16.7, "HSE06": 17.2, "semicore r²SCAN": 18.0}], "agreement": {"margin": 0.8, "all methods": {"on_each_member's_sign": {"agree": 6, "disagree": 0}, "on_each_pair's_order": {"agree": 3, "disagree": 0, "too_close_to_tell": 12}}, "LAK against r²SCAN": {"on_each_member's_sign": {"agree": 6, "disagree": 0}, "on_each_pair's_order": {"agree": 3, "disagree": 0, "too_close_to_tell": 12}, "mean_difference": 0.1, "mean_absolute_difference_as_percent_of_the_mean_size": 0.6, "mean_absolute_difference_in_changes_between_members_as_percent_of_their_mean_size": null}, "HSE06 against r²SCAN": {"on_each_member's_sign": {"agree": 6, "disagree": 0}, "on_each_pair's_order": {"agree": 3, "disagree": 0, "too_close_to_tell": 12}, "mean_difference": 0.617, "mean_absolute_difference_as_percent_of_the_mean_size": 3.7, "mean_absolute_difference_in_changes_between_members_as_percent_of_their_mean_size": null}, "semicore r²SCAN against r²SCAN": {"on_each_member's_sign": {"agree": 6, "disagree": 0}, "on_each_pair's_order": {"agree": 3, "disagree": 0, "too_close_to_tell": 12}, "mean_difference": 1.43, "mean_absolute_difference_as_percent_of_the_mean_size": 8.5, "mean_absolute_difference_in_changes_between_members_as_percent_of_their_mean_size": null}}}]}